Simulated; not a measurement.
{"series": "the reactions of one O vacancy (at O222, a vacancy of O) in a stack of amorphous Hf₀.₅Zr₀.₅O₂ on amorphous SiO₂, by the reagent", "what_changes": "the reagent", "about": "These values are gathered from the members' own records, and the series may have further members that aren't given here. A pair of members is compared in the methods that have both. The methods disagree on it if two put it in opposite orders, each by more than any stated margin, and it's otherwise too close to tell if one is within that margin. Signs are counted likewise. A percentage is null where the mean size is within the margin. Agreement between methods doesn't show that they're right.", "quantities": [{"quantity": "the barrier from the start, in eV", "methods_and_checks": [{"for": ["H that leaves", "a proton that strips its H"], "about": "Plane-wave PAW DFT, with waves that fade out about a cutoff of 510 eV and end at 561, the one k-point (¼, ¼, ¼) and 0.01 eV of Gaussian smearing. A learned potential proposed each route, and r²SCAN and HSE06 each relaxed its ends and its elastic band, unless a member's note says otherwise. The other hybrids are single points on HSE06's path, and the other functionals on r²SCAN's. Each member has its own lowest route, so the partner atoms can differ, as well as what the series changes. A route has a start and an end. Each is this route's own local minimum, with the reactants or the products side by side, and their lowest form can lie well under it. Against 10 measured activation energies of H₂'s reaction with dangling bonds and of the H's loss, with zero-point terms, HSE06 was 0.35 eV off on average (16% of their size). That missed our marks, but beat predicting no change between like cases. The others' mean misses were: HISS 0.36 eV (17%), r²SCAN 0.39 eV (18%). At the Si and Ge of a channel, its barriers counted from H₂ in the gas were on average 0.33 eV too low (21%), and its energies to free an H atom 0.48 eV too high (18%). Some of the measured barriers count from H₂ dissolved in the oxide, which could move that first error by 0.1 eV (6%) either way. Those are all in Si, SiGe, SiC or SiO₂, and no other material's, passivant's or step's energy was checked."}, {"for": ["H₂"], "about": "Plane-wave PAW DFT, with waves that fade out about a cutoff of 510 eV and end at 561, the one k-point (¼, ¼, ¼) and 0.01 eV of Gaussian smearing. A learned potential proposed each route, and r²SCAN and HSE06 each relaxed its ends and its elastic band, unless a member's note says otherwise. The other hybrids are single points on HSE06's path, and the other functionals on r²SCAN's. Each member has its own lowest route, so the partner atoms can differ, as well as what the series changes. A route has a start and an end. Each is this route's own local minimum, with the reactants or the products side by side, and their lowest form can lie well under it. A site alone was relaxed once from the clean stack's structure, with no search for lower forms. Against 10 measured activation energies of H₂'s reaction with dangling bonds and of the H's loss, with zero-point terms, HSE06 was 0.35 eV off on average (16% of their size). That missed our marks, but beat predicting no change between like cases. The others' mean misses were: HISS 0.36 eV (17%), r²SCAN 0.39 eV (18%). At the Si and Ge of a channel, its barriers counted from H₂ in the gas were on average 0.33 eV too low (21%), and its energies to free an H atom 0.48 eV too high (18%). Some of the measured barriers count from H₂ dissolved in the oxide, which could move that first error by 0.1 eV (6%) either way. Those are all in Si, SiGe, SiC or SiO₂, and no other material's, passivant's or step's energy was checked."}], "members": [{"member": "H that leaves", "note": "The step is H in the O vacancy → the vacancy + H on a nearby anion, in a cell of charge +1.", "HSE06": 2.91, "HISS": 3.08, "r²SCAN": 3.0}, {"member": "H₂", "note": "The step is the O vacancy + H₂ → 2 H on its cations. The two functionals' paths differ, so only the values on HSE06's are given here. In HSE06 an atom over 5 Å away moves by over 0.4 Å between the ends, so the energies may include a change in the stack itself. In r²SCAN the start's H₂ is stretched, so it is bound to the site and not free. The two paths differ in whether Hf24–H226 and Hf24–H227 change, so some of the functionals' spread may come from that. HSE06's start relaxed to another structure than r²SCAN's, with an atom over 0.7 Å away, so their reaction energies and the barriers from there can't be compared.", "HSE06": 0.47, "HISS": 0.56}, {"member": "a proton that strips its H", "note": "The step is H in the O vacancy + H on a nearby anion → the vacancy + H₂, in a cell of charge +2. In HSE06 and r²SCAN an atom over 5 Å away moves by over 0.4 Å between the ends, so the energies may include a change in the stack itself. The two paths differ in whether Zr33–O195 and Hf24–O77 change, so some of the functionals' spread may come from that.", "HSE06": 1.25, "HISS": 1.44, "r²SCAN": 1.14}], "agreement": {"margin": 0.05, "all methods": {"on_each_member's_sign": {"agree": 3, "disagree": 0}, "on_each_pair's_order": {"agree": 3, "disagree": 0}}, "HISS against HSE06": {"on_each_member's_sign": {"agree": 3, "disagree": 0}, "on_each_pair's_order": {"agree": 3, "disagree": 0}, "mean_difference": 0.15, "mean_absolute_difference_as_percent_of_the_mean_size": 9.7, "mean_absolute_difference_in_changes_between_members_as_percent_of_their_mean_size": 4.1}, "r²SCAN against HSE06": {"on_each_member's_sign": {"agree": 2, "disagree": 0}, "on_each_pair's_order": {"agree": 1, "disagree": 0}, "mean_difference": -0.01, "mean_absolute_difference_as_percent_of_the_mean_size": 4.8, "mean_absolute_difference_in_changes_between_members_as_percent_of_their_mean_size": 12.0}}}, {"quantity": "the reverse barrier, in eV", "methods_and_checks": [{"for": ["H that leaves", "a proton that strips its H"], "about": "Plane-wave PAW DFT, with waves that fade out about a cutoff of 510 eV and end at 561, the one k-point (¼, ¼, ¼) and 0.01 eV of Gaussian smearing. A learned potential proposed each route, and r²SCAN and HSE06 each relaxed its ends and its elastic band, unless a member's note says otherwise. The other hybrids are single points on HSE06's path, and the other functionals on r²SCAN's. Each member has its own lowest route, so the partner atoms can differ, as well as what the series changes. A route has a start and an end. Each is this route's own local minimum, with the reactants or the products side by side, and their lowest form can lie well under it. Against 10 measured activation energies of H₂'s reaction with dangling bonds and of the H's loss, with zero-point terms, HSE06 was 0.35 eV off on average (16% of their size). That missed our marks, but beat predicting no change between like cases. The others' mean misses were: HISS 0.36 eV (17%), r²SCAN 0.39 eV (18%). At the Si and Ge of a channel, its barriers counted from H₂ in the gas were on average 0.33 eV too low (21%), and its energies to free an H atom 0.48 eV too high (18%). Some of the measured barriers count from H₂ dissolved in the oxide, which could move that first error by 0.1 eV (6%) either way. Those are all in Si, SiGe, SiC or SiO₂, and no other material's, passivant's or step's energy was checked."}, {"for": ["H₂"], "about": "Plane-wave PAW DFT, with waves that fade out about a cutoff of 510 eV and end at 561, the one k-point (¼, ¼, ¼) and 0.01 eV of Gaussian smearing. A learned potential proposed each route, and r²SCAN and HSE06 each relaxed its ends and its elastic band, unless a member's note says otherwise. The other hybrids are single points on HSE06's path, and the other functionals on r²SCAN's. Each member has its own lowest route, so the partner atoms can differ, as well as what the series changes. A route has a start and an end. Each is this route's own local minimum, with the reactants or the products side by side, and their lowest form can lie well under it. A site alone was relaxed once from the clean stack's structure, with no search for lower forms. Against 10 measured activation energies of H₂'s reaction with dangling bonds and of the H's loss, with zero-point terms, HSE06 was 0.35 eV off on average (16% of their size). That missed our marks, but beat predicting no change between like cases. The others' mean misses were: HISS 0.36 eV (17%), r²SCAN 0.39 eV (18%). At the Si and Ge of a channel, its barriers counted from H₂ in the gas were on average 0.33 eV too low (21%), and its energies to free an H atom 0.48 eV too high (18%). Some of the measured barriers count from H₂ dissolved in the oxide, which could move that first error by 0.1 eV (6%) either way. Those are all in Si, SiGe, SiC or SiO₂, and no other material's, passivant's or step's energy was checked."}], "members": [{"member": "H that leaves", "note": "The step is H in the O vacancy → the vacancy + H on a nearby anion, in a cell of charge +1.", "HSE06": 0.53, "HISS": 0.56, "r²SCAN": 0.55}, {"member": "H₂", "note": "The step is the O vacancy + H₂ → 2 H on its cations. In HSE06 an atom over 5 Å away moves by over 0.4 Å between the ends, so the energies may include a change in the stack itself. In r²SCAN the start's H₂ is stretched, so it is bound to the site and not free. The two paths differ in whether Hf24–H226 and Hf24–H227 change, so some of the functionals' spread may come from that. HSE06's start relaxed to another structure than r²SCAN's, with an atom over 0.7 Å away, so their reaction energies and the barriers from there can't be compared.", "HSE06": 1.98, "HISS": 2.17, "r²SCAN": 1.9, "r²SCAN+rVV10": 1.87, "RPBE": 1.74}, {"member": "a proton that strips its H", "note": "The step is H in the O vacancy + H on a nearby anion → the vacancy + H₂, in a cell of charge +2. In HSE06 and r²SCAN an atom over 5 Å away moves by over 0.4 Å between the ends, so the energies may include a change in the stack itself. The two paths differ in whether Zr33–O195 and Hf24–O77 change, so some of the functionals' spread may come from that.", "HSE06": 1.15, "HISS": 1.21, "r²SCAN": 0.99}], "agreement": {"margin": 0.05, "all methods": {"on_each_member's_sign": {"agree": 3, "disagree": 0}, "on_each_pair's_order": {"agree": 3, "disagree": 0}}, "HISS against HSE06": {"on_each_member's_sign": {"agree": 3, "disagree": 0}, "on_each_pair's_order": {"agree": 3, "disagree": 0}, "mean_difference": 0.0933, "mean_absolute_difference_as_percent_of_the_mean_size": 7.7, "mean_absolute_difference_in_changes_between_members_as_percent_of_their_mean_size": 11.0}, "r²SCAN against HSE06": {"on_each_member's_sign": {"agree": 3, "disagree": 0}, "on_each_pair's_order": {"agree": 3, "disagree": 0}, "mean_difference": -0.0733, "mean_absolute_difference_as_percent_of_the_mean_size": 7.1, "mean_absolute_difference_in_changes_between_members_as_percent_of_their_mean_size": 12.4}}}, {"quantity": "the reaction energy, in eV", "methods_and_checks": [{"for": ["H that leaves", "a proton that strips its H"], "about": "Plane-wave PAW DFT, with waves that fade out about a cutoff of 510 eV and end at 561, the one k-point (¼, ¼, ¼) and 0.01 eV of Gaussian smearing. A learned potential proposed each route, and r²SCAN and HSE06 each relaxed its ends and its elastic band, unless a member's note says otherwise. The other hybrids are single points on HSE06's path, and the other functionals on r²SCAN's. Each member has its own lowest route, so the partner atoms can differ, as well as what the series changes. A route has a start and an end. Each is this route's own local minimum, with the reactants or the products side by side, and their lowest form can lie well under it. Against 10 measured activation energies of H₂'s reaction with dangling bonds and of the H's loss, with zero-point terms, HSE06 was 0.35 eV off on average (16% of their size). That missed our marks, but beat predicting no change between like cases. The others' mean misses were: HISS 0.36 eV (17%), r²SCAN 0.39 eV (18%). At the Si and Ge of a channel, its barriers counted from H₂ in the gas were on average 0.33 eV too low (21%), and its energies to free an H atom 0.48 eV too high (18%). Some of the measured barriers count from H₂ dissolved in the oxide, which could move that first error by 0.1 eV (6%) either way. Those are all in Si, SiGe, SiC or SiO₂, and no other material's, passivant's or step's energy was checked."}, {"for": ["H₂"], "about": "Plane-wave PAW DFT, with waves that fade out about a cutoff of 510 eV and end at 561, the one k-point (¼, ¼, ¼) and 0.01 eV of Gaussian smearing. A learned potential proposed each route, and r²SCAN and HSE06 each relaxed its ends and its elastic band, unless a member's note says otherwise. The other hybrids are single points on HSE06's path, and the other functionals on r²SCAN's. Each member has its own lowest route, so the partner atoms can differ, as well as what the series changes. A route has a start and an end. Each is this route's own local minimum, with the reactants or the products side by side, and their lowest form can lie well under it. A site alone was relaxed once from the clean stack's structure, with no search for lower forms. Against 10 measured activation energies of H₂'s reaction with dangling bonds and of the H's loss, with zero-point terms, HSE06 was 0.35 eV off on average (16% of their size). That missed our marks, but beat predicting no change between like cases. The others' mean misses were: HISS 0.36 eV (17%), r²SCAN 0.39 eV (18%). At the Si and Ge of a channel, its barriers counted from H₂ in the gas were on average 0.33 eV too low (21%), and its energies to free an H atom 0.48 eV too high (18%). Some of the measured barriers count from H₂ dissolved in the oxide, which could move that first error by 0.1 eV (6%) either way. Those are all in Si, SiGe, SiC or SiO₂, and no other material's, passivant's or step's energy was checked."}], "members": [{"member": "H that leaves", "note": "The step is H in the O vacancy → the vacancy + H on a nearby anion, in a cell of charge +1.", "HSE06": 2.38, "HISS": 2.52, "r²SCAN": 2.45}, {"member": "H₂", "note": "The step is the O vacancy + H₂ → 2 H on its cations. The two functionals' paths differ, so only the values on HSE06's are given here. In HSE06 an atom over 5 Å away moves by over 0.4 Å between the ends, so the energies may include a change in the stack itself. In r²SCAN the start's H₂ is stretched, so it is bound to the site and not free. The two paths differ in whether Hf24–H226 and Hf24–H227 change, so some of the functionals' spread may come from that. HSE06's start relaxed to another structure than r²SCAN's, with an atom over 0.7 Å away, so their reaction energies and the barriers from there can't be compared.", "HSE06": -1.5, "HISS": -1.61}, {"member": "a proton that strips its H", "note": "The step is H in the O vacancy + H on a nearby anion → the vacancy + H₂, in a cell of charge +2. In HSE06 and r²SCAN an atom over 5 Å away moves by over 0.4 Å between the ends, so the energies may include a change in the stack itself. The two paths differ in whether Zr33–O195 and Hf24–O77 change, so some of the functionals' spread may come from that.", "HSE06": 0.1, "HISS": 0.23, "r²SCAN": 0.16}], "agreement": {"margin": 0.05, "all methods": {"on_each_member's_sign": {"agree": 3, "disagree": 0}, "on_each_pair's_order": {"agree": 3, "disagree": 0}}, "HISS against HSE06": {"on_each_member's_sign": {"agree": 3, "disagree": 0}, "on_each_pair's_order": {"agree": 3, "disagree": 0}, "mean_difference": 0.0533, "mean_absolute_difference_as_percent_of_the_mean_size": 9.5, "mean_absolute_difference_in_changes_between_members_as_percent_of_their_mean_size": 6.4}, "r²SCAN against HSE06": {"on_each_member's_sign": {"agree": 2, "disagree": 0}, "on_each_pair's_order": {"agree": 1, "disagree": 0}, "mean_difference": 0.065, "mean_absolute_difference_as_percent_of_the_mean_size": 5.2, "mean_absolute_difference_in_changes_between_members_as_percent_of_their_mean_size": 0.4}}}]}